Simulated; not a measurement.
{"formula": "CuNpBr6", "space_group": "C2", "property": "relaxed structure and formation energy", "method": {"name": "r²SCAN+rVV10", "program": "dft", "known_error": "On compounds of Pa to Cm in our tests, with or without rVV10, it missed over 50 measured formation enthalpies by 0.07 to 0.08 eV per atom and 147 volumes by 2.2% on average."}, "notes": ["A learned potential took the relaxation's first steps, and DFT finished it. No distortion of lower symmetry was looked for, except any that an order of spins or orbitals brings, so the crystal may be unstable against one.", "The values with spin–orbit coupling rest on a further run, with no atom moved and the spins started along c. All the others leave it out. With Pa to Cm we haven't tested the coupling's effect on the formation energy against measurement, and it can differ much between functionals and between programs.", "The hull is built from a list of measured and predicted phases of these elements, in the same method. Most of those were relaxed by a learned potential and then loosely by DFT, which in a few left the potential's cell as it was.", "In our tests the cohesive energies of 22 transition metals missed by 0.4 eV per atom on average, and a compound carries its elements' errors in proportion.", "In our tests the cohesive energies of Th to Cm missed by up to 1 eV per atom.", "A label such as Br1 counts that element's sites, in the structure's order.", "Through its 4 Br, Cu shares edges with 2 Np. Through its 6 Br, Np shares edges with 2 Cu.", "The formation energy is relative to fcc Cu, α-Np and solid Br₂.", "Our list of phases has no other structure of this formula, so none was compared.", "r²SCAN binds monovalent Cu in halides too weakly against divalent Cu and the metal, by 0.3 to 0.5 eV for each Cu atom in our tests against measurement. So it makes the real CuCl, CuBr and CuI unstable, and halides with less Cu too stable.", "A partly filled 5f shell has several states in r²SCAN, and a calculation can end in one that is up to 0.1 eV per atom above the lowest, with another gap and another ranking of the magnetic orders.", "The moments on neptunium are the spins alone, without the orbital moment, which opposes the spin and is usually as large or larger. The real moments on neptunium, and their order, may be quite different, or they may vanish.", "Neptunium has no stable isotope, so this crystal is radioactive.", "Its gap is called direct or indirect in the zone of the magnetic cell, which is twice as large as the crystal's primitive cell and folds its bands. r²SCAN puts the filled 5f levels of neptunium too high and the empty ones too low, so the real gap may be much wider than r²SCAN's, as it was by 1.5 to 2 eV in our tests of three dioxides.", "r²SCAN+rVV10 can choose the wrong magnetic order, or give one to a crystal that really has none."], "caution": "Some of these results are doubtful; see the notes after them.", "values": {"formation_energy_eV_per_atom": -1.127, "energy_above_hull_meV_per_atom": 31, "cohesive_energy_eV_per_atom": 3.37, "band_gap_eV": 0.32, "gap_is_direct": false, "least_direct_gap_eV": 0.36, "density_g_per_cm3": 5.08, "volume_Å3_per_atom": 31.87, "magnetic_order": "antiferromagnetic", "kind_of_order_is_decided_in_this_method": true, "net_moment_μB_per_formula_unit": 0.0, "formation_energy_with_spin_orbit_eV_per_atom": -1.123, "band_gap_with_spin_orbit_eV": 0.22, "dimensions_of_bonding": 1, "is_polar": true, "nearest_neighbours_Å": {"Cu–Br": 2.39, "Np–Br": 2.67}, "neighbours": {"Cu": "4 Br (2 at 2.39 and 2 at 2.42 Å) [CuBr₄, with angles of 95, 100, 130 and 144°]", "Np": "6 Br (2 at 2.67, 2 at 2.79 and 2 at 2.82 Å) [NpBr₆ octahedron, angles 82 to 94°]", "Br1": "1 Cu at 2.39 Å and 1 Np at 2.82 Å", "Br2": "1 Np at 2.67 Å", "Br3": "1 Cu at 2.42 Å and 1 Np at 2.79 Å"}, "shortest_distances_of_other_pairs_Å": {"Cu–Np": 3.55}, "lowest_mixture_of_other_formulas": [{"formula": "NpBr4", "space_group": "I4_1/a", "share_of_atoms": 0.625, "formation_energy_eV_per_atom": -1.599, "structure_is_by_analogy": true}, {"formula": "CuBr2", "space_group": "C2/m", "share_of_atoms": 0.375, "formation_energy_eV_per_atom": -0.422, "structure_is_from": "the Materials Project"}], "energy_above_that_mixture_meV_per_atom": 31}, "structure": {"cell": {"a": 6.656, "b": 11.799, "c": 6.666, "beta": 103.1}, "sites": [["Cu", "2a", 0, 0, 0], ["Np", "2b", 0, 0.1044, 0.5], ["Br", "4c", 0.2089, 0.9375, 0.7725], ["Br", "4c", 0.2264, 0.2615, 0.7379], ["Br", "4c", 0.2188, 0.5863, 0.7517]], "relaxed_in": "r²SCAN+rVV10", "before_relaxation": {"source": "a calculated one, made by putting other elements into a structure from the Materials Project or the Crystallography Open Database and relaxing it with the learned potential PET-OMat", "space_group": "C2", "cell": {"a": 7.528, "b": 13.283, "c": 6.577, "beta": 102.82}, "sites": [["Cu", "2a", 0, 0, 0], ["Np", "2b", 0, 0.0746, 0.5], ["Br", "4c", 0.1734, 0.9249, 0.765], ["Br", "4c", 0.1972, 0.2153, 0.732], ["Br", "4c", 0.2488, 0.5771, 0.7441]]}}, "notes_on_the_results": {"notes": ["The crystal's relaxation moved far from the starting structure.", "The strongest bonds, judged by their lengths, form chains, and the shortest contact between those is Cu–Br at 3.58 Å.", "Spin–orbit coupling changes the gap by at most a third, and on average narrows the direct gaps by under a third of the least one, so the bands are taken not to be inverted by it."]}, "run_times": {"relaxation_and_ground_state": ["r²SCAN+rVV10 single point, 6 runs (8 atoms): from 74 s (45 k-points, spin-polarised, light settings) to 3.2 min (36 k-points, spin-polarised) on 4 vCPUs (Intel Xeon), summing to 12 min.", "r²SCAN+rVV10 single point, 16 runs (spin-polarised): from 21 s (8 atoms, 80 k-points, light settings) to 4.7 min (32 atoms, 16 k-points, light settings) on 16 vCPUs, summing to 29 min.", "r²SCAN+rVV10 relaxation, 3 runs (8 atoms, spin-polarised): from 3.5 min (80 k-points, 10 steps) to 11 min (192 k-points, 14 steps) on 16 vCPUs, summing to 20 min.", "r²SCAN+rVV10 relaxation, 2 runs (16 atoms, spin-polarised): 8.6 min (90 k-points, 2 steps) and 30 min (50 k-points, 10 steps) on 32 vCPUs.", "r²SCAN+rVV10 relaxation, with its SCF unconverged, 2 runs (16 atoms, spin-polarised): 4.5 min (90 k-points) and 5.2 min (50 k-points) on 16 vCPUs (AMD EPYC).", "r²SCAN+rVV10 single point with band energies, 3 runs (16 atoms, spin-polarised): from 3.5 min (24 k-points, bands at 13 k-points) to 10 min (90 k-points, bands at 156 k-points) on 16 vCPUs (AMD EPYC), summing to 22 min.", "r²SCAN+rVV10+SOC single point with band energies, 2 runs (16 atoms, 24 k-points): 29 min (bands at 13 k-points) and 65 min (with a search for the band edges over many further k-points) on 16 vCPUs (AMD EPYC).", "Together these used 68 vCPU-hours."]}}